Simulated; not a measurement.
{"formula": "BaSr2GaO4F", "space_group": "I4/mcm", "property": "point defect", "of": {"defect": "N on O's site"}, "method": {"name": "HSE06 supercell at one k-point, with the atoms held where r²SCAN left them after a search in PBEsol, and corrected for its size", "program": "VASP 6.6.1, with our DFT code for the band gap and the permittivities, and pydefect 0.10.1 for the correction", "known_error": "Only two deep acceptors' levels were checked, which were 0.06 and 0.13 eV deeper than measured."}, "notes": ["Charges from +3 to −1 were calculated, in a supercell of 72 atoms whose images lie 9.8 Å apart. There, at one mean-value k-point, away from Γ, VASP relaxed 17 defect structures with PBEsol, and then, with r²SCAN, the best at each charge that the defect held. A relaxation stops, often at its first step in the second functional, once it is predicted to gain under 4 meV more in the first or 8 meV in the second, and that gain is counted. One that runs out of steps may have up to 50 meV left. The size correction (after Kumagai and Oba) uses a static permittivity of 13.5 to 14.7 by axis.", "Each charge's spin was chosen at a k-point that splits degenerate levels, and in PBEsol unless another came close there, so a higher one may be the true one. Only the nearest neighbours are listed, so longer bonds may be left out.", "The remaining notes are on the crystal's structure and ground state.", "The gap in r²SCAN is typically 20 to 30% too narrow, by our tests."], "caution": "Some of these results are doubtful; see the notes after them.", "structure": {"cell": {"a": 6.904, "c": 11.427}, "sites": [["Ba", "4a", 0, 0, 0.25], ["Sr", "8h", 0.1676, 0.6676, 0], ["Ga", "4b", 0, 0.5, 0.25], ["O", "16l", 0.1432, 0.6432, 0.3577], ["F", "4c", 0, 0, 0]], "relaxed_in": "r²SCAN", "starting_structure": "a calculated one from the Materials Cloud three-dimensional crystals database, as copied in the data set Massive Atomic Diversity"}, "values": {"host_band_gap_eV": 5.73, "stable_charges": [3, 2, 1, 0, -1], "transition_levels": [{"charges": "+3/+2", "above_valence_band_eV": 0.61, "below_conduction_band_eV": 5.12}, {"charges": "+2/+1", "above_valence_band_eV": 1.52, "below_conduction_band_eV": 4.21}, {"charges": "+1/0", "above_valence_band_eV": 1.79, "below_conduction_band_eV": 3.94}, {"charges": "0/-1", "above_valence_band_eV": 2.64, "below_conduction_band_eV": 3.09}]}, "ground_state": {"method": "r²SCAN", "program": "our DFT code", "energy_above_hull_meV_per_atom": 0, "magnetic_order": "none"}, "notes_on_the_results": {"notes": ["VASP then ran HSE06 on five of the defect's structures and on the perfect cell, with the atoms held. Those are the states that were stable in r²SCAN or might become so, and the hybrid hasn't tested any other charge. The valence-band top is the perfect cell's highest level, moved by r²SCAN's step from its k-point to the true top, and the gap of 5.7 eV is HSE06's by our DFT code.", "As the Fermi level rises through the gap, the defect's charge goes from +3 to +2, then +1, then 0, then −1. (+3/+2) lies 0.61 eV above the valence-band top and 5.12 eV below the conduction-band bottom. (+2/+1) lies 1.52 eV above the valence-band top and 4.21 eV below the conduction-band bottom. (+1/0) lies 1.79 eV above the valence-band top and 3.94 eV below the conduction-band bottom. (0/−1) lies 2.64 eV above the valence-band top and 3.09 eV below the conduction-band bottom.", "Counting from the valence-band top, the study from r²SCAN's energies, in the same gap, has (+3/+2) at 0.60 eV; (+2/+1) at 1.45 eV; (+1/0) at 1.51 eV; (0/−1) at 2.67 eV.", "At a charge of −1, it has 1 Ga at 1.86 Å and 3 Sr at 2.41 to 2.68 Å, where O had 1 Ga at 1.86 Å and 3 Sr at 2.46 to 2.70 Å. At a charge of 0, with one unpaired electron and 81% of the atoms' spin on one N, it has 1 Ga at 1.89 Å and 3 Sr at 2.53 to 2.75 Å, where O had 1 Ga at 1.86 Å and 3 Sr at 2.46 to 2.70 Å. At a charge of +1, it has 1 O at 1.56 Å, 1 Ga at 1.94 Å and 1 Sr at 2.64 Å, where O had 1 Ga at 1.86 Å and 3 Sr at 2.46 to 2.70 Å (of which 2 Sr are now 3.37 Å away), and lies 0.8 Å off the site, and one O atom has moved 0.9 Å towards the defect's site. At a charge of +2, with one unpaired electron and 68% of the atoms' spin on one N, it has 1 O at 1.39 Å and 1 Ga at 2.04 Å, where O had 1 Ga at 1.86 Å and 3 Sr at 2.46 to 2.70 Å (of which 3 Sr are now 2.76 to 3.54 Å away), and lies 0.9 Å off the site, and one O atom has moved 0.9 Å towards the defect's site. At a charge of +3, with two unpaired electrons and 89% of the atoms' spin on one N and one O, it has 1 O at 1.28 Å, where O had 1 Ga at 1.86 Å and 3 Sr at 2.46 to 2.70 Å (of which 3 Sr are now 2.91 to 3.64 Å away and 1 Ga is now 2.20 Å away), and lies 1.0 Å off the site, and one O atom has moved 1.0 Å towards the defect's site.", "At a charge of +3, HSE06 leaves a force of 1.3 eV/Å, net of any in the perfect cell, on an atom, so that state might gain up to some tenths of an eV by relaxing.", "In the study in r²SCAN, the last hole at a charge of +3 is bound hardly more deeply, if at all, than one that traps itself in the perfect crystal, which gains 0.75 eV with its self-interaction avoided. So it may belong or pass to the host, and that charge may not be stable. HSE06 often makes so wide a gap too narrow, by a few tenths of an eV or, in the widest, by over 2 eV, so levels may lie further from one edge or both than is given, and one just inside the true gap may be missed."]}, "run_times": {"this_property": ["Our DFT code, r²SCAN single point (18 atoms, 32 k-points): 5 s on 4 vCPUs (Intel Xeon 6975P-C).", "Our DFT code, HSE06 single point with band energies (18 atoms, 3×3×3 k-mesh, bands at 1 k-point): 40 s on 16 vCPUs (AMD EPYC).", "Our DFT code, r²SCAN single point with band energies (18 atoms, 75 k-points, bands at 4 k-points): 12 s on 4 vCPUs (AMD EPYC).", "Our DFT code, r²SCAN DFPT Γ-point phonons, permittivity and Born charges with their ground state (18 atoms, 32 k-points, further k-points of its own for the field's response): 28 s on 16 vCPUs (AMD EPYC).", "pydefect, finite-size charge corrections, 22 runs: 2 to 3 s each on 4 vCPUs, summing to 47 s.", "Its runs, timed or not, include those on the perfect crystal, and the semilocal search for the defect's structures."]}}